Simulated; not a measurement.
{"formula": "La3InO6", "space_group": "Cmc2_1", "property": "point defect", "of": {"defect": "In on La's site", "site": ["La", "8b", 0.1958, 0.3934, 0.0432]}, "method": {"name": "r²SCAN supercell at one k-point, searched from several starting structures in PBEsol, corrected for its size, and set against HSE06's band edges", "program": "VASP 6.6.1, with our DFT code for the band edges and the permittivity, and pydefect 0.10.1 for the correction", "known_error": "This sort of defect wasn't checked systematically, but donors' levels deeper than 0.1 eV were 0.4 eV from measured ones on average, and anion vacancies' 0.6 eV; formation energies were 0.5 eV off for Schottky and Frenkel pairs, nearly all in halides, and a like calculation of neutral oxygen vacancies was 0.8 eV off."}, "notes": ["An electron that might trap itself beside it wasn't sought. This In has no valence electron left to give once the defect's charge is 0, so at +2 the further holes are on the host's atoms. Only the nearest neighbours are listed, so longer bonds may be left out.", "The remaining notes are on the crystal's structure and ground state.", "The gap in r²SCAN is typically 20 to 30% too narrow, by our tests."], "caution": "Some of these results are doubtful; see the notes after them.", "values": {"stable_charges": null, "transition_levels": null, "formation_energy_with_fermi_level_at_valence_band_top_eV": null, "formation_energy_with_fermi_level_in_mid_gap_eV": null}, "structure": {"cell": {"a": 9.466, "b": 11.902, "c": 5.842}, "sites": [["La", "4a", 0, 0.1034, 0], ["La", "8b", 0.1958, 0.3934, 0.0432], ["In", "4a", 0, 0.314, 0.5678], ["O", "4a", 0, 0.2823, 0.2256], ["O", "4a", 0, 0.4681, 0.734], ["O", "8b", 0.1594, 0.0135, 0.2732], ["O", "8b", 0.1595, 0.2365, 0.7569]], "relaxed_in": "r²SCAN", "starting_structure": "a calculated one from the Alexandria database"}, "ground_state": {"method": "r²SCAN", "program": "our DFT code", "energy_above_hull_meV_per_atom": 29, "magnetic_order": "none"}, "notes_on_the_results": {"notes": ["Charges from +4 to −4 were calculated, in a supercell of 60 atoms whose images lie 9.6 Å apart. There, at one mean-value k-point, away from Γ, VASP relaxed 32 defect structures with PBEsol, and then, with r²SCAN, the best at each charge that the defect held. A relaxation stops, often at its first step in the second functional, once it is predicted to gain under 4 meV more in the first or 8 meV in the second, and that gain is counted. One that runs out of steps may have up to 50 meV left. The size correction (after Kumagai and Oba) uses a static permittivity of 17.3 to 18.4 by axis. Of two sites it is on the one that is lowest at a charge of 0, by 0.68 eV in PBEsol. Its other charges were started only there, and on another site its levels may differ.", "The band edges are HSE06's, by our DFT code, 4.3 eV apart. Aligned by the mean electrostatic potential, HSE06's valence-band top lies 0.68 eV below r²SCAN's, and its conduction-band bottom 0.30 eV above r²SCAN's, whose gap is 3.30 eV with the supercell's settings. Unless it is said below, a deep level stays put while those edges move, so its depth changes by that edge's shift.", "The defect's levels aren't settled, since at a charge of −4 the whole cell rearranged. Started from the same rearrangement, the perfect supercell gains nothing that matters in PBEsol, so the rearrangement is the defect's own, and reaches too far for this cell.", "The study goes on without counting those runs of the defect, so none of the numbers below is settled. That leaves no calculated state at a charge of −4, though one there may be stable. It may lie far lower, so any formation energy below may be far too high, and any charge beyond those that were calculated is a guess. As the Fermi level rises through the gap, the defect's charge goes from +3 to +2, then +1, then 0, then −2, then −3. (+3/+2) lies 0.34 eV above the valence-band top and 3.94 eV below the conduction-band bottom. (+2/+1) lies 0.75 eV above the valence-band top and 3.53 eV below the conduction-band bottom. (+1/0) lies 0.84 eV above the valence-band top and 3.43 eV below the conduction-band bottom: its hole traps itself on a pair of O that were 2.81 Å apart. That comes from the closed shell's own orbital, counted from the band edge, which avoids the self-interaction that spreads such a carrier. This level moves with that edge, so HSE06's shift is no part of its depth. This study doesn't try the perfect crystal, which may trap a hole as deeply by itself. (0/−2) lies 3.73 eV above the valence-band top and 0.55 eV below the conduction-band bottom. It takes more than one electron at once (negative U), and there the charge −1 lies 0.46 eV higher. (−2/−3) lies 4.23 eV above the valence-band top and 0.05 eV below the conduction-band bottom.", "At a charge of 0, it has 5 O at 2.12 to 2.23 Å, where La had 7 O at 2.37 to 2.74 Å (of which 2 O are now 3.18 to 3.39 Å away), and lies 0.4 Å off the site. At a charge of +2, it has 5 O at 2.12 to 2.29 Å, where La had 7 O at 2.37 to 2.74 Å (of which 2 O are now 2.77 to 3.13 Å away), and lies 0.5 Å off the site, and one O atom has moved 1.3 Å off its site, and two O have formed a bond of 1.50 Å. At a charge of −2, it has 3 O at 2.22 to 2.33 Å, where La had 7 O at 2.37 to 2.74 Å (of which 4 O are now 2.74 to 3.48 Å away), and lies 0.4 Å off the site, and one O atom has moved 0.9 Å away from the defect's site. At a charge of −3, with one unpaired electron and 46% of the atoms' spin on two In, it has 3 O at 2.28 to 2.38 Å, where La had 7 O at 2.37 to 2.74 Å (of which 4 O are now 2.78 to 3.47 Å away), and lies 0.3 Å off the site, and one O atom has moved 0.9 Å away from the defect's site. At a charge of +3, with one unpaired electron and 82% of the atoms' spin on two O, it has 5 O at 2.10 to 2.22 Å, where La had 7 O at 2.37 to 2.74 Å (of which 2 O are now 2.86 to 3.10 Å away), and lies 0.6 Å off the site, and one O atom has moved 1.4 Å off its site, and two O have formed a bond of 1.35 Å. At a charge of +1 the defect has the trapped hole. It is shared by two O, which close from 2.81 to 2.42 Å and hold 43% and 40% of its orbital.", "Formation energy, not settled: 1.12 eV with the Fermi level in mid-gap (−0.81 eV at the valence-band top and −0.02 eV at the conduction-band bottom), under the conditions of growth that favour the defect most, with chemical potentials, counted from the elements at 0 K, of 0.00 eV for In and −4.42 eV for La, in equilibrium with solid La₂O₃ from the Materials Project and solid LaInO₃ from the Materials Project. Where the energy is below zero, the defect would form until it had moved the Fermi level. These energies put the crystal 29 meV per atom above its competing phases of other formulas, which is within the functional's error, so it is taken as level with them, which narrows the chemical potentials' range or fixes them.", "At a charge of −2 the defect can capture a hole from the valence-band top, which frees 3.27 eV. Its luminescence isn't settled, since its levels aren't, so these numbers are only for information. The atoms then move, by 5.4 amu^½ Å in mass-weighted distance, and give 1.06 eV to phonons, so the emission peaks at 2.20 eV. Of that relaxation, 0.28 eV is the correction for the cell's size, mostly for the ions' polarisation beyond it. The motion and its forces are only those within the cell. By the forces that set off that motion, the phonons' mean energy is 40 meV, and so the Huang–Rhys factor is 27. That makes the band 0.49 eV wide at half its height in the cold, and 0.60 eV at 300 K. The two states' parabolas cross 1.1 eV up, which is the classical barrier to capture without light. Any error in HSE06's gap passes into these energies. This capture is at the level (−1/−2), 3.27 eV above the valence-band top and 1.01 eV below the conduction-band bottom. That isn't among the levels above, since the state at a charge of −1 misses being stable by 0.46 eV where it comes nearest. In that state, with one unpaired electron and 41% of the atoms' spin on one In, it has 4 O at 2.14 to 2.37 Å, where La had 7 O at 2.37 to 2.74 Å (of which 3 O are now 3.23 to 3.45 Å away), and lies 0.3 Å off the site, and one O atom has moved 0.8 Å away from the defect's site.", "At a charge of −4 at least one starting structure didn't settle, or rearranged the whole cell, and is left out. That near the conduction-band bottom, and at so high a charge, (−2/−3) may not lie in the gap at all, given the error of the correction for the cell's size.", "These further numbers aren't settled. A state at a charge of −4 isn't counted, since the whole cell rearranged. If it is counted, then by r²SCAN's own states, at +3, +2, 0, −1, −2, −3 and −4, without the trapped one, (−2/−4) lies 0.39 eV below the conduction-band bottom."]}, "run_times": {"this_property": ["Our DFT code, r²SCAN single point (20 atoms, 32 k-points): 20 s on 4 vCPUs (Intel Xeon Platinum 8488C).", "Our DFT code, HSE06 single point with band energies (20 atoms, 16 k-points, bands at 2 k-points): 47 s on 16 vCPUs (AMD EPYC 9R45).", "Our DFT code, r²SCAN single point with band energies (20 atoms, 54 k-points, bands at 4 k-points): 64 s on 4 vCPUs (AMD EPYC 7R43).", "Our DFT code, r²SCAN DFPT Γ-point phonons, permittivity and Born charges with their ground state (20 atoms, 32 k-points, further k-points of its own for the field's response): 1.7 min on 16 vCPUs (AMD EPYC).", "pydefect, finite-size charge corrections, 43 runs: 2 to 6 s each on 4 vCPUs, summing to 2.2 min.", "Its runs, timed or not, include those on the perfect crystal, and any on an element, but not those behind its hull of competing phases."]}}